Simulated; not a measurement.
{"series": "Core levels after adsorption of water and the alcohols, ROH, on bare Cu₂O(111)", "what_changes": "the group R", "about": "These values are gathered from the members' own records, and the series may have further members that aren't given here. A pair of members is compared in the methods that have both. The methods disagree on it if two put it in opposite orders, each by more than any stated margin, and it's otherwise too close to tell if one is within that margin. Signs are counted likewise. A percentage is null where the mean size is within the margin. Agreement between methods doesn't show that they're right.", "quantities": [{"quantity": "O 1s binding energy from the clean face's vacuum level, in eV", "methods_and_checks": ["Plane-wave PAW DFT in VASP 6.6.1, as the difference of total energies with and without a core hole, corrected on a surface for the hole's periodic images. Each functional takes the same structure, which r²SCAN+rVV10 in our DFT code relaxed, mostly from a learned potential's proposal. Each element's binding energies are tied to one measured line, so the functionals' agreement on their size shows little, and it's their changes between members that test them. The runs have a frozen core, and on our test molecules r²SCAN's 2p shifts of Al, Si, P and S were on average 6 to 7% larger than all-electron PySCF's, by up to 0.6 eV, and some metals' were off by as large a share or more. A small shift whose initial- and final-state parts nearly cancel can be off by a larger one. A member with unlike atoms of an element gives the sort that its note names. Unless the quantity names an element, that atom can be of another element from one member to the next, as the one that binds comes first. Outside metals each face has its own zero, its vacuum level, so a change of binding energy between faces includes that of their potentials, and spectra wouldn't show it as it stands. Members can differ in their site and coverage, and their own records have the known errors."], "members": [{"member": "MeOH", "note": "1s of O in MeOH, bonded to H and C, and to Cu of the surface; its own record has a doubt; its sort is unchecked against measurements", "r²SCAN": 538.94, "HSE06": 538.95, "PBEsol": 538.97}, {"member": "EtOH", "note": "1s of O in EtOH, bonded to H and C, and to Cu of the surface; its own record has a doubt; its sort is unchecked against measurements", "r²SCAN": 538.71, "HSE06": 538.72, "PBEsol": 538.74}, {"member": "iPrOH", "note": "1s of O in iPrOH, bonded to H and C, and to Cu of the surface; its own record has a doubt; its sort is unchecked against measurements", "r²SCAN": 538.58, "HSE06": 538.57, "PBEsol": 538.61}], "agreement": {"margin": 0.1, "all methods": {"on_each_member's_sign": {"agree": 3, "disagree": 0}, "on_each_pair's_order": {"agree": 3, "disagree": 0}}, "HSE06 against r²SCAN": {"on_each_member's_sign": {"agree": 3, "disagree": 0}, "on_each_pair's_order": {"agree": 3, "disagree": 0}, "mean_difference": 0.00333, "mean_absolute_difference_as_percent_of_the_mean_size": 0.0, "mean_absolute_difference_in_changes_between_members_as_percent_of_their_mean_size": 5.6}, "PBEsol against r²SCAN": {"on_each_member's_sign": {"agree": 3, "disagree": 0}, "on_each_pair's_order": {"agree": 3, "disagree": 0}, "mean_difference": 0.03, "mean_absolute_difference_as_percent_of_the_mean_size": 0.0, "mean_absolute_difference_in_changes_between_members_as_percent_of_their_mean_size": 0.0}}}, {"quantity": "shift of the named atom's line from the free molecule's, in eV", "methods_and_checks": ["Plane-wave PAW DFT in VASP 6.6.1, as the difference of total energies with and without a core hole, corrected on a surface for the hole's periodic images. Each functional takes the same structure, which r²SCAN+rVV10 in our DFT code relaxed, mostly from a learned potential's proposal. Each element's binding energies are tied to one measured line, so the functionals' agreement on their size shows little, and it's their changes between members that test them. The runs have a frozen core, and on our test molecules r²SCAN's 2p shifts of Al, Si, P and S were on average 6 to 7% larger than all-electron PySCF's, by up to 0.6 eV, and some metals' were off by as large a share or more. A small shift whose initial- and final-state parts nearly cancel can be off by a larger one. A member with unlike atoms of an element gives the sort that its note names. Unless the quantity names an element, that atom can be of another element from one member to the next, as the one that binds comes first. Outside metals each face has its own zero, its vacuum level, so a change of binding energy between faces includes that of their potentials, and spectra wouldn't show it as it stands. Members can differ in their site and coverage, and their own records have the known errors."], "members": [{"member": "MeOH", "note": "1s of O in MeOH, bonded to H and C, and to Cu of the surface; counted from free MeOH's O bonded to H and C; its own record has a doubt; its sort is unchecked against measurements", "r²SCAN": -0.16, "HSE06": -0.15, "PBEsol": -0.21}, {"member": "EtOH", "note": "1s of O in EtOH, bonded to H and C, and to Cu of the surface; counted from free EtOH's O bonded to H and C; its own record has a doubt; its sort is unchecked against measurements", "r²SCAN": -0.05, "HSE06": -0.04, "PBEsol": -0.09}, {"member": "iPrOH", "note": "1s of O in iPrOH, bonded to H and C, and to Cu of the surface; counted from free iPrOH's O bonded to H and C; its own record has a doubt; its sort is unchecked against measurements", "r²SCAN": 0.08, "HSE06": 0.08, "PBEsol": 0.04}], "agreement": {"margin": 0.1, "all methods": {"on_each_member's_sign": {"agree": 1, "disagree": 0, "too_close_to_tell": 2}, "on_each_pair's_order": {"agree": 3, "disagree": 0}}, "HSE06 against r²SCAN": {"on_each_member's_sign": {"agree": 1, "disagree": 0, "too_close_to_tell": 2}, "on_each_pair's_order": {"agree": 3, "disagree": 0}, "mean_difference": 0.00667, "mean_absolute_difference_as_percent_of_the_mean_size": null, "mean_absolute_difference_in_changes_between_members_as_percent_of_their_mean_size": 4.2}, "PBEsol against r²SCAN": {"on_each_member's_sign": {"agree": 1, "disagree": 0, "too_close_to_tell": 2}, "on_each_pair's_order": {"agree": 3, "disagree": 0}, "mean_difference": -0.0433, "mean_absolute_difference_as_percent_of_the_mean_size": null, "mean_absolute_difference_in_changes_between_members_as_percent_of_their_mean_size": 4.2}}}, {"quantity": "C 1s binding energy from the clean face's vacuum level, in eV", "methods_and_checks": ["Plane-wave PAW DFT in VASP 6.6.1, as the difference of total energies with and without a core hole, corrected on a surface for the hole's periodic images. Each functional takes the same structure, which r²SCAN+rVV10 in our DFT code relaxed, mostly from a learned potential's proposal. Each element's binding energies are tied to one measured line, so the functionals' agreement on their size shows little, and it's their changes between members that test them. The runs have a frozen core, and on our test molecules r²SCAN's 2p shifts of Al, Si, P and S were on average 6 to 7% larger than all-electron PySCF's, by up to 0.6 eV, and some metals' were off by as large a share or more. A small shift whose initial- and final-state parts nearly cancel can be off by a larger one. A member with unlike atoms of an element gives the sort that its note names. Unless the quantity names an element, that atom can be of another element from one member to the next, as the one that binds comes first. Outside metals each face has its own zero, its vacuum level, so a change of binding energy between faces includes that of their potentials, and spectra wouldn't show it as it stands. Members can differ in their site and coverage, and their own records have the known errors."], "members": [{"member": "MeOH", "note": "1s of C in MeOH, bonded to 3 H and O; its own record has a doubt; its sort is unchecked against measurements. Its energy was slow to settle, probably as electrons drifted into a level that the hole pulls down, so every functional's value may include some or all of that transfer.", "PBEsol": 291.92}, {"member": "EtOH", "note": "1s of C in EtOH, bonded to 2 H, O and C; its own record has a doubt; its sort is unchecked against measurements. Its energy was slow to settle, probably as electrons drifted into a level that the hole pulls down, so every functional's value may include some or all of that transfer.", "HSE06": 292.25, "PBEsol": 292.06}, {"member": "iPrOH", "note": "1s of C in iPrOH, bonded to H, O and 2 C; its own record has a doubt; its sort is unchecked against measurements. Its energy was slow to settle, probably as electrons drifted into a level that the hole pulls down, so every functional's value may include some or all of that transfer.", "HSE06": 292.36, "PBEsol": 292.22}]}, {"quantity": "shift from the substrate's own line, of a surface atom that the species has changed, in eV", "methods_and_checks": ["Plane-wave PAW DFT in VASP 6.6.1, as the difference of total energies with and without a core hole, corrected on a surface for the hole's periodic images. Each functional takes the same structure, which r²SCAN+rVV10 in our DFT code relaxed, mostly from a learned potential's proposal. Each element's binding energies are tied to one measured line, so the functionals' agreement on their size shows little, and it's their changes between members that test them. The runs have a frozen core, and on our test molecules r²SCAN's 2p shifts of Al, Si, P and S were on average 6 to 7% larger than all-electron PySCF's, by up to 0.6 eV, and some metals' were off by as large a share or more. A small shift whose initial- and final-state parts nearly cancel can be off by a larger one. A member with unlike atoms of an element gives the sort that its note names. Unless the quantity names an element, that atom can be of another element from one member to the next, as the one that binds comes first. Outside metals each face has its own zero, its vacuum level, so a change of binding energy between faces includes that of their potentials, and spectra wouldn't show it as it stands. Members can differ in their site and coverage, and their own records have the known errors."], "members": [{"member": "MeOH", "note": "2p3/2 of surface Cu bonded to O, and to O of the species; its own record has a doubt; its sort is unchecked against measurements", "r²SCAN": 0.3, "HSE06": 0.31, "PBEsol": 0.28}, {"member": "EtOH", "note": "2p3/2 of surface Cu bonded to O, and to O of the species; its own record has a doubt; its sort is unchecked against measurements", "r²SCAN": 0.3, "HSE06": 0.31, "PBEsol": 0.28}, {"member": "iPrOH", "note": "2p3/2 of surface Cu bonded to O, and to O of the species; its own record has a doubt; its sort is unchecked against measurements", "r²SCAN": 0.3, "HSE06": 0.31, "PBEsol": 0.27}], "agreement": {"margin": 0.1, "all methods": {"on_each_member's_sign": {"agree": 3, "disagree": 0}, "on_each_pair's_order": {"agree": 0, "disagree": 0, "too_close_to_tell": 3}}, "HSE06 against r²SCAN": {"on_each_member's_sign": {"agree": 3, "disagree": 0}, "on_each_pair's_order": {"agree": 0, "disagree": 0, "too_close_to_tell": 3}, "mean_difference": 0.01, "mean_absolute_difference_as_percent_of_the_mean_size": 3.3, "mean_absolute_difference_in_changes_between_members_as_percent_of_their_mean_size": null}, "PBEsol against r²SCAN": {"on_each_member's_sign": {"agree": 3, "disagree": 0}, "on_each_pair's_order": {"agree": 0, "disagree": 0, "too_close_to_tell": 3}, "mean_difference": -0.0233, "mean_absolute_difference_as_percent_of_the_mean_size": 7.8, "mean_absolute_difference_in_changes_between_members_as_percent_of_their_mean_size": null}}}]}